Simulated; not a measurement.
{"formula": "InSb2S4I", "space_group": "C2/m", "property": "band gap", "method": {"name": "HSE06, without phonons or spin–orbit coupling, but for the values that name the coupling", "program": "dft", "known_error": "In our tests on 150 semiconductors to which it gave 1 to 4 eV, HSE06 missed the measured gap by 0.3 eV on average, and was up to about 1 eV too narrow in ionic ones."}, "notes": ["HSE06's band edges were sought on its k-mesh, at points where the ground state's bands lie at or near their edges, and where its own levels pointed to a narrower gap. So a place that symmetry doesn't fix is usually taken from those bands, and is only rough.", "The change that spin–orbit coupling makes to the gap is from HSE06 made self-consistent with it.", "In our tests on 16 gaps under 4 eV, HSE06 with the coupling was 0.2 eV narrower than measured on average, and it can be 1 eV narrower in an ionic crystal.", "Coordinates of k are in the reciprocal axes of the conventional cell."], "structure": {"cell": {"a": 12.59, "b": 3.851, "c": 9.307, "beta": 115.44}, "sites": [["In", "2a", 0, 0, 0], ["Sb", "4i", 0.217, 0, 0.7641], ["S", "4i", 0.1665, 0, 0.2903], ["S", "4i", 0.3781, 0, 0.0545], ["I", "2d", 0, 0.5, 0.5]], "relaxed_in": "r²SCAN+rVV10", "starting_structure": "a calculated one, made by putting other elements into a structure from the Materials Project or the Crystallography Open Database and relaxing it with the learned potential PET-OMat"}, "values": {"band_gap_eV": 1.43, "gap_type": "indirect", "valence_top_at": "zone-boundary point k = (1, 0, −0.5)", "conduction_bottom_at": "near k = (0.34, 0, −0.37)", "least_direct_gap_eV": 1.55, "least_direct_gap_at": "near k = (0.38, 0, −0.39)", "band_gap_with_spin_orbit_eV": 1.29, "least_direct_gap_with_spin_orbit_eV": 1.38}, "ground_state": {"method": "r²SCAN+rVV10", "program": "dft", "energy_above_hull_meV_per_atom": 35, "band_gap_eV": 1.04, "band_gap_with_spin_orbit_eV": 0.92, "magnetic_order": "none"}, "run_times": {"this_property": ["HSE06 single point with band energies, 2 runs (8 atoms): 14 s (24 k-points, bands at 4 k-points) and 40 s (108 k-points, bands at 8 k-points) on 16 vCPUs (Intel Xeon).", "HSE06+SOC single point with band energies (8 atoms, 24 k-points, bands at 4 k-points): 43 s on 16 vCPUs (AMD EPYC).", "Together these used 26 vCPU-minutes."]}}